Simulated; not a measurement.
{"formula": "RbYbBr3", "space_group": "Pnma", "property": "dielectric response", "method": {"name": "r²SCAN perturbation theory for the field, and r²SCAN+rVV10 finite displacements for the vibrations, at 0 K", "program": "dft", "known_error": "In our tests against measurements, in r²SCAN, electronic permittivities under 5, in transition metals' compounds, were typically 10% off (4 crystals), and static ones under 20 were 4% off (85, mostly measured at room temperature)."}, "notes": ["In our tests on crystals that have gaps under 1.5 eV and no Pb or Bi, the electronic permittivity was up to 40% off.", "The indices and the reflectance, at normal incidence, hold well below the gap and above the vibrations, and the polarisability is by Clausius and Mossotti's relation. A single permittivity is a mean over directions, and the single index and the reflectance follow from the mean electronic permittivity. The principal indices are listed lowest first, and the birefringence is their spread.", "Tensors have x along a and y in the plane of a and b, and a Born tensor is that of the atom at its site's listed position, with a row for each direction of the field. An element's sites are numbered in the structure's order.", "The listed frequencies are harmonic, at Γ and transverse, with each degenerate set given once. Stability away from Γ wasn't calculated.", "The remaining notes are on the crystal's structure and ground state.", "r²SCAN binds trivalent Yb too weakly, by about 0.6 eV for each Yb atom beyond its usual error, and divalent YbCl₂ by 0.4, in our tests against measurement.", "r²SCAN puts ytterbium's filled 4f states too high, so the real gap may be much wider than r²SCAN's.", "With spin–orbit coupling a gap in r²SCAN+rVV10 is usually too narrow, so it needn't be nearer the real one than the gap without."], "caution": "Some of these results are doubtful; see the notes after them.", "structure": {"cell": {"a": 8.016, "b": 11.112, "c": 7.632}, "sites": [["Rb", "4c", 0.0715, 0.25, 0.4767], ["Yb", "4a", 0, 0, 0], ["Br", "4c", 0.4871, 0.25, 0.5842], ["Br", "8d", 0.198, 0.5422, 0.6931]], "relaxed_in": "r²SCAN+rVV10", "starting_structure": "a calculated one from the Materials Project"}, "values": {"static_permittivity": 6.85, "electronic_permittivity": 3.3, "ionic_permittivity": 3.56, "refractive_index": 1.82, "principal_refractive_indices": [1.805, 1.82, 1.821], "birefringence": 0.016, "reflectance_below_the_gap": 0.084, "electronic_polarisability_Å3_per_formula_unit": 17.6, "static_permittivity_tensor": [[6.67, 0, 0], [0, 7.16, 0], [0, 0, 6.73]], "electronic_permittivity_tensor": [[3.31, 0, 0], [0, 3.32, 0], [0, 0, 3.26]], "born_charges_e": [{"site": "Rb", "mean": 1.23, "tensor": [[1.21, 0, 0.06], [0, 1.25, 0], [0.05, 0, 1.23]]}, {"site": "Yb", "mean": 2.4, "tensor": [[2.46, 0, -0.13], [-0.01, 2.42, -0.14], [0.13, 0.16, 2.33]]}, {"site": "Br1", "mean": -1.21, "tensor": [[-0.82, 0, -0.07], [0, -1.9, 0], [-0.02, 0, -0.91]]}, {"site": "Br2", "mean": -1.21, "tensor": [[-1.43, 0.04, 0.49], [0.03, -0.89, -0.02], [0.49, -0.04, -1.32]]}], "infrared_active_frequencies_cm-1": [34, 37, 43, 51, 52, 53, 54, 56, 61, 61, 68, 79, 81, 83, 91, 92, 105, 107, 107, 109, 115, 151, 151, 152, 158], "permittivity_that_each_adds": [0.11, 0.0, 0.15, 0.02, 0.14, 0.0, 0.03, 0.12, 0.38, 0.02, 0.47, 0.44, 0.1, 0.2, 0.27, 0.07, 0.09, 0.02, 0.1, 0.05, 0.04, 0.0, 0.22, 0.27, 0.24], "other_optical_frequencies_cm-1": [27, 39, 42, 43, 43, 47, 48, 49, 51, 56, 56, 57, 62, 62, 63, 76, 78, 87, 88, 90, 94, 94, 102, 107, 136, 137, 139, 150, 157, 158, 159, 165], "highest_polar_longitudinal_frequency_cm-1": 177}, "ground_state": {"method": "r²SCAN+rVV10", "program": "dft", "energy_above_hull_meV_per_atom": 9, "magnetic_order": "none"}, "notes_on_the_results": {"notes": ["The least direct gap is only 0.86 eV in r²SCAN+rVV10, whose gaps are usually too narrow, so the electronic permittivity and the figures that grow with it may be too large. In our tests r²SCAN's ε∞ was 7% above measurement in GaAs, but 29% in Cu₂O, whose band edge has d states.", "Of the 3.56 that the ions add to the mean permittivity, 0.47 comes from the vibration at 68 cm⁻¹ (kinetic energy 61% Br, 25% Rb and 14% Yb), 0.44 from that at 79 cm⁻¹ (44% Rb, 36% Br and 20% Yb) and 0.38 from that at 61 cm⁻¹ (69% Br and 31% Yb). The lowest vibration that adds 0.1 or more is at 34 cm⁻¹ (60% Yb and 39% Br), and adds 0.11. The polar vibrations' mean frequency, weighted by what each adds and taken over inverse squares, is 71 cm⁻¹.", "The lowest optical vibration's kinetic energy is 48% Br, 41% Yb and 10% Rb, and the highest one's 100% Br.", "Spin–orbit coupling more than halves the gap in r²SCAN+rVV10, so these values, which leave it out, may be far off.", "The structure's symmetry forbids piezoelectricity.", "The remaining notes are on the crystal's structure and ground state.", "The crystal lies 9 meV per atom above another structure of this formula, one from Alexandria in space group Cmcm."]}, "run_times": {"this_property": ["r²SCAN+rVV10 finite-difference Γ-point phonons with their ground state (20 atoms, 36 k-points): 36 min on 16 vCPUs (Intel Xeon).", "r²SCAN DFPT permittivity and Born charges with their ground state (20 atoms, 36 k-points, 144-point k-mesh for the field's response in a reduced basis): 14 min on 16 vCPUs (Intel Xeon).", "Together these used 13 vCPU-hours."]}}